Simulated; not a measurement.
{"formula": "UFe4P12", "space_group": "Im-3", "property": "magnetic ordering temperature, exchange couplings and magnons", "method": {"name": "r²SCAN fit to collinear orders' energies, with a classical Monte Carlo", "program": "The DFT code and UppASD 6.0.2", "known_error": "Our tests had too few crystals with such spins to give its error."}, "notes": ["These values belong to the calculated collinear order, which may well not be the real one, and another order would have others.", "The couplings are from the energies of collinear orders, with the relaxed crystal held. 4 runs were made, in cells of up to 34 atoms. The k-meshes have 48 to 54 points.", "The Curie–Weiss temperature is much rougher than an ordering temperature, and can have the wrong sign where couplings compete.", "With the same couplings, quantum spins S would have mean-field and Curie–Weiss temperatures (S + 1)/S times as large as these classical ones.", "The remaining notes are on the crystal's structure and ground state.", "A partly filled 5f shell has several states in r²SCAN, and a calculation can end in one that is up to 0.1 eV per atom above the lowest, with another gap and another ranking of the magnetic orders.", "The ground state's moments on uranium are the spins alone, without the orbital moments that spin–orbit coupling brings. The real moments on uranium, and their order, may be quite different, or they may vanish.", "r²SCAN can choose the wrong magnetic order, or give one to a crystal that really has none."], "caution": "The crystal's structure or ground state is in some doubt; see the notes after the results.", "structure": {"cell": {"a": 7.746}, "sites": [["U", "2a", 0, 0, 0], ["Fe", "8c", 0.25, 0.25, 0.25], ["P", "24g", 0, 0.1511, 0.35]], "relaxed_in": "r²SCAN", "starting_structure": "a calculated one from the Materials Project"}, "values": {"curie_temperature_K": null}, "measured": ["The measured magnetic order of its U atoms is ferromagnetic, at 2.8 K, by neutron diffraction, on a single crystal (Nakotte et al., Physica B: Physics of Condensed Matter, 1999).", "The measured Curie temperature of its U atoms is 3.1 K, from specific heat and magnetic measurements (Matsuda et al., Journal of the Physical Society of Japan, 2004).", "A real order can be non-collinear, or repeat over a longer distance than any of the few arrangements that are calculated."], "ground_state": {"method": "r²SCAN", "program": "dft", "energy_above_hull_meV_per_atom": 0, "magnetic_order": "ferromagnetic", "kind_of_order_is_decided_in_this_method": false}, "notes_on_the_results": {"notes": ["Because of the f moments of U, none of the figures below is given as a value.", "They are fitted to E = −Σ J e·e over pairs of unit vectors, so a positive J favours parallel spins. There are 2 couplings, out to 7.7 Å, which take in those of longer bonds. They have as many terms as there are energies, so nothing tests the fit. The spins are U 2.0 μB, by the orders' net moments. Spin–orbit coupling is left out, and the functional describes the f moments of U badly, so what follows may be far from the truth.", "The chief couplings in meV, each with the first atom's number of such neighbours: U–U +2.95 (8 at 6.71 Å), −1.10 (6 at 7.75 Å).", "All of one atom's couplings add up to: U +17.0 meV.", "In the model this order is stable against every small turn, so no spiral, canting or other order lies lower.", "In a classical Monte Carlo (UppASD) it orders at 46 K, against 66 K in mean field. The Curie–Weiss temperature is +66 K.", "Magnons, by UppASD's linear spin-wave theory without anisotropy: their band is 47 meV wide, and the stiffness D of ħω = Dq² is 111 meV Å². That is an exchange stiffness A of 0.38 pJ/m.", "The remaining notes are on the crystal's structure and ground state.", "In r²SCAN, a gap as narrow as this crystal's is often half the real one, or less."]}, "run_times": {"this_property": ["r²SCAN single point, 4 runs (34 atoms, spin-polarised): from 34 s (54 k-points) to 88 s (48 k-points) on 16 vCPUs (AMD EPYC), summing to 3.5 min.", "UppASD, classical Heisenberg Monte Carlo temperature scan with the model's ground state and spin waves (2 spins and 14 couplings per cell, supercells of some thousands of spins): 15 s on 16 vCPUs (Intel Xeon).", "Together these used 59 vCPU-minutes."]}}